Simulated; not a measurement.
{"formula": "Cs2ReF6", "space_group": "P-3m1", "property": "magnetic ground state among collinear orders", "method": {"name": "r²SCAN", "program": "dft", "known_error": "On insulators without a U in our tests, it told rightly whether a magnet has a net moment or is an antiferromagnet in 124 of 135, missed measured ordered moments by 0.4 μB on average, and gave an order to 9 of 22 that really have none. Its competing phases and elements may have used any of our builds. Put on one zero, their energies agreed within 0.13 meV per atom in nine of ten, but about one magnetic run in fifty ended in another state."}, "notes": ["The moments are spins alone, and a site's is that within a sphere whose radius is about 0.4 of its atom's shortest bond. That holds only a third to three quarters of a 4d or 5d ion's spin.", "The values with spin–orbit coupling rest on a further run, with no atom moved and the spins started along c. All the others leave it out.", "With spin–orbit coupling a gap in r²SCAN is usually too narrow, so it needn't be nearer the real one than the gap without.", "The magnetic orders were compared without spin–orbit coupling, which is strong on Re, and can change which is lowest."], "caution": "Some of these results are doubtful; see the notes after them.", "values": {"magnetic_order": "antiferromagnetic", "kind_of_order_is_decided_in_this_method": true, "net_moment_μB_per_formula_unit": 0.0, "site_moments_μB": {"Re": [1.48, -1.48], "F": [0.07, -0.07]}, "with_spin_orbit": {"sizes_of_spin_moments_μB": {"Re": 1.45}}, "without_it_on_the_same_k_points": {"sizes_of_spin_moments_μB": {"Re": 1.48}}, "list_of_orders": [{"order": "the ground state's order (spins opposed in all of the Re–Re pairs at 4.96 Å and 2/3 at 6.30 Å)", "energy_meV_per_magnetic_atom": -0.7}, {"order": "spins opposed in none of the Re–Re pairs at 4.96 Å and 2/3 at 6.30 Å", "energy_meV_per_magnetic_atom": -0.4}, {"order": "spins opposed in all of the Re–Re pairs at 4.96 Å and none at 6.30 Å", "energy_meV_per_magnetic_atom": -0.3}, {"order": "parallel spins", "energy_meV_per_magnetic_atom": 0}]}, "structure": {"cell": {"a": 6.298, "c": 4.961}, "sites": [["Cs", "2d", "1/3", "2/3", 0.2969], ["Re", "1a", 0, 0, 0], ["F", "6i", 0.1511, 0.8489, 0.7841]], "relaxed_in": "r²SCAN", "starting_structure": "a calculated one from the Materials Project"}, "ground_state": {"method": "r²SCAN", "program": "dft", "energy_above_hull_meV_per_atom": 0}, "notes_on_the_results": {"notes": ["By their coarse meshes of k-points, the list's energies can be several meV off.", "The lowest orders that were compared lie within 1 meV per magnetic atom of each other, so in this method the crystal would order only below about 10 K, if at all, unless other pairs of spins couple more strongly.", "Spins are opposed in all of the Re–Re pairs at 4.96 Å and in 2/3 at 6.30 Å. The spins form alternating (011) layers, 3.7 Å apart.", "This is the lowest state found from five collinear starts. The list's distances and energies, per Re, are from rougher runs with fewer k-points, on the structure relaxed from parallel spins. With the full k-points, and relaxed only where that promised a gain, this state lies 0.6 meV per Re below parallel spins. Relaxing this order promised next to no gain, so its structure is the one to which the parallel start relaxed. The list leaves out the state without moments, which lies at +2010.", "Without a U, the gap in r²SCAN of a compound with moments on an open d shell can be several times too narrow."]}}